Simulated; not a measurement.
{"formula": "RbPuTe4", "space_group": "P4/nbm", "property": "electric field gradients and quadrupole couplings", "method": {"name": "r²SCAN+rVV10", "program": "dft", "known_error": "In our tests on 74 crystals, none a known magnet or with a U, 83 quadrupole couplings lay typically 10% from the measured ones, but small ones can be far off, and in four salts with nearly degenerate d orbitals Fe's Mössbauer splittings were mostly 1.6 to 3 times too large."}, "notes": ["The gradients are for atoms at rest. Vzz is the tensor's principal value of largest size. A coupling is the size of eQVzz/h, for the isotope's tabulated quadrupole moment Q (Stone, IAEA, INDC(NDS)-0833, 2021).", "Spin–orbit coupling is left out, which can move the gradients at and beside Pu and Te. In our tests it moved some heavy elements' by next to nothing, and Bi's in Bi₂Se₃ by over half.", "The gradients are those of the magnetic state, whose order, uneven filling of the orbitals or slight distortion can give a site a gradient or an asymmetry that the structure's symmetry forbids. Where it makes a site's atoms differ, the largest is given. An NQR line leaves out the hyperfine field of that order, which would split it.", "The remaining notes are on the crystal's structure and ground state.", "A partly filled 5f shell has several states in r²SCAN, and a calculation can end in one that is up to 0.1 eV per atom above the lowest, with another gap and another ranking of the magnetic orders.", "With moments on an open 5f shell, the gap in r²SCAN+rVV10 was typically one to two thirds of HSE06's in our tests, both without spin–orbit coupling, which may narrow them.", "With spin–orbit coupling a gap in r²SCAN+rVV10 is usually too narrow, so it needn't be nearer the real one than the gap without.", "r²SCAN+rVV10 can choose the wrong magnetic order, or give one to a crystal that really has none."], "caution": "The crystal's structure or ground state is in some doubt; see the notes after the results.", "structure": {"origin_choice": 2, "cell": {"a": 6.9, "c": 9.037}, "sites": [["Rb", "2a", 0.25, 0.25, 0], ["Pu", "2b", 0.25, 0.25, 0.5], ["Te", "8m", 0.107, 0.893, 0.2931]], "relaxed_in": "r²SCAN+rVV10", "starting_structure": "a calculated one from the Alexandria database"}, "values": {"sites": {"Rb": {"Vzz_1e21_V_per_m2": -1.8, "asymmetry": 0.01, "Vzz_axis": "along c", "isotope": "87Rb", "quadrupole_coupling_size_MHz": 5.82, "highest_NQR_line_MHz": 2.91}, "Pu": {"Vzz_1e21_V_per_m2": null}, "Te": {"Vzz_1e21_V_per_m2": 70.8, "asymmetry": 0.24}}}, "ground_state": {"method": "r²SCAN+rVV10", "program": "dft", "energy_above_hull_meV_per_atom": 0, "magnetic_order": "antiferromagnetic"}, "notes_on_the_results": {"notes": ["In 10²¹ V/m², Vzz comes out as +14.9 (asymmetry 0.56) at Pu. That isn't given as a value, since the f shell may be partly filled, and this calculation can't be relied on for which of its orbitals are filled.", "The remaining notes are on the crystal's structure and ground state.", "The ground state's moments on plutonium are the spins alone, without the orbital moments that spin–orbit coupling brings. The real moments on plutonium, and their order, may be quite different, or they may vanish.", "In its magnetic order, a distortion shifts atoms by up to 0.01 Å, which is averaged out in the structure that is given.", "The ground state's band edges weren't searched for again with spin–orbit coupling, so its gap with that may be too wide."]}, "run_times": {"this_property": ["r²SCAN+rVV10 single point with electric field gradients (24 atoms, 48 k-points, spin-polarised): 10 min on 16 vCPUs (Intel Xeon)."]}}